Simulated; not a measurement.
{"formula": "CsMnGa2(PO4)3·2H2O", "space_group": "C2/c", "property": "lattice thermal conductivity", "of": {"temperature_K": 600}, "method": {"name": "the phonons' Boltzmann equation with three-phonon, four-phonon and isotope scattering but none by spins, and wave-like tunnelling between branches, on forces from r²SCAN+U", "program": "The DFT code, phono3py 4.13 and FourPhonon 1.3, with our own scripts for the force constants", "known_error": "In our tests near 300 K, some in PBEsol, crystals that were too anharmonic for this method or had imaginary modes came out at 0.3 to 4 times the measured value."}, "notes": ["The forces are those of the ferromagnetic state that was calculated, at 0 K. Heat that the spins carry is left out, and so is their scattering of phonons. That scattering would lower the lattice's part, above all where the spins are disordered. In our test at 300 K, MnF₂, MnO and MnTe, and NiO and Fe₂O₃ with a U, came out at 0.7 to 1.4 times their measured conductivities, but Cr₂O₃ at 3.4 times.", "Wavevectors q are in the reciprocal axes of the conventional cell.", "The remaining notes are on the crystal's structure and ground state.", "In our tests on oxides of divalent Mn or Ni, the gap in r²SCAN with a U was mostly too narrow, by up to 1.8 eV.", "r²SCAN+U can choose the wrong magnetic order, or give one to a crystal that really has none."], "caution": "Some of these results are doubtful; see the notes after them.", "values": {"conductivity_W_per_m_K": null}, "structure": {"cell": {"a": 13.51, "b": 10.38, "c": 8.91, "beta": 108.99}, "sites": [["Cs", "4e", 0, 0.1397, 0.25], ["Mn", "4e", 0, 0.7836, 0.25], ["Ga", "8f", 0.1705, 0.4256, 0.5756], ["H", "8f", 0.1654, 0.1212, 0.007], ["H", "8f", 0.1578, 0.2671, 0.0522], ["P", "4e", 0, 0.5047, 0.25], ["P", "8f", 0.2111, 0.1286, 0.6713], ["O", "8f", 0.0561, 0.4157, 0.3888], ["O", "8f", 0.0747, 0.4018, 0.7046], ["O", "8f", 0.0995, 0.1064, 0.6666], ["O", "8f", 0.1186, 0.1953, 0.9898], ["O", "8f", 0.208, 0.4118, 0.1664], ["O", "8f", 0.2295, 0.0477, 0.5376], ["O", "8f", 0.2369, 0.2721, 0.6575]], "relaxed_in": "r²SCAN+U (U = 1.7 eV on Mn)", "starting_structure": "a measured one from the Crystallography Open Database"}, "ground_state": {"method": "r²SCAN+U", "program": "dft", "energy_above_hull_meV_per_atom": 0, "magnetic_order": "ferromagnetic", "kind_of_order_is_decided_in_this_method": false}, "notes_on_the_results": {"notes": ["The conductivity isn't settled, since the calculation gives its phonons a mean width of 19.2% of their frequencies, counting none as over 100%, which is too wide for the method, whose limit is 8%. That width may be the method's error, since the crystal has stiff bonds, with phonons up to 3581 cm⁻¹, and where such bonds swing, as in a molecular ion, this method can overstate four-phonon scattering. Without four-phonon scattering, whose calculated rates are unsure once they are so high, the mean width would be 4.6%. The fitted force constants give no imaginary phonon.", "The solution itself came to 1.48 W/(m K), as a mean over directions. That and the figures below may be far off, and count as no values. In our tests, crystals that were too anharmonic mostly came out at 0.4 to 0.9 times their measured conductivities, but CuI at 4 times. The force constants were fitted to the forces in 70 randomly displaced supercells, with Born charges found by perturbation theory with PBEsol+U, on the crystal as relaxed in that, with a U of 3.9 eV on Mn.", "By direction, the solution came to 1.40 W/(m K) along a, 1.66 along b and 1.43 along c, and its principal values are 1.35, 1.45 and 1.66. The lowest lies 27° from the normal to b and c.", "The heat capacity is 2.85 MJ/(m³ K). In displacements as large as classical thermal motion's, the cubic forces are 21% of the harmonic ones. The strongest bonds set that figure, which says little of a loosely held atom. Over all the modes, most of which carry little heat, the phonons' widths are on average 19.2% of their frequencies, and would be 4.6% without four-phonon scattering. Four-phonon collisions make 30% of the scattering of those that carry the heat.", "Half of the heat is carried by phonons below 42 cm⁻¹, and nine tenths below 235, in a spectrum that reaches 3581 and whose widest gap runs from 1638 to 3488. Half is carried by free paths of over 9.1 nm, in modes that hold 0.33% of the heat capacity. Half is carried by phonons that are faster than 2.3 km/s, and half by those that live longer than 3.0 ps. These medians follow whichever modes still carry the heat, so more scattering can raise them.", "By frequency, in steps of 50 cm⁻¹ from zero, the shares of the heat are 57, 22, 5, 3, 4, 2, 1 and 1%, with 4% above 400. By branch, counted from the lowest at each wavevector, the first 6 carry 29, 23, 5, 0, 3 and 6%, and the other 144 together 34%.", "These are the 8 modes with the largest shares of the heat on this mesh of 90 wavevectors, each with its number of equivalent wavevectors, its frequency, speed and lifetime, and their joint share: branch 1 at q = (0, 0, 1/5), ×2, 23 cm⁻¹, 2.8 km/s, 22 ps, 8.6%; branch 1 at q = (1/3, 0, −1/5), ×2, 26 cm⁻¹, 2.6 km/s, 11 ps, 4.3%; branch 2 at q = (0, 1/3, 0), ×2, 31 cm⁻¹, 2.5 km/s, 8.3 ps, 4.0%; branch 2 at q = (1/3, 0, 0), ×2, 30 cm⁻¹, 3.2 km/s, 7.2 ps, 3.9%; branch 2 at q = (1/3, 0, −1/5), ×2, 28 cm⁻¹, 2.6 km/s, 9.4 ps, 3.5%; branch 6 at q = (0, 1/3, 0), ×2, 59 cm⁻¹, 4.5 km/s, 2.1 ps, 3.2%; branch 1 at q = (0, 1/3, 0), ×2, 29 cm⁻¹, 2.4 km/s, 7.2 ps, 3.2%; branch 2 at q = (0, 1/3, 1/5), ×4, 39 cm⁻¹, 2.7 km/s, 3.7 ps, 3.1%. The modes nearest Γ also stand for the longer waves that the mesh misses, so their shares, and those of the lowest frequencies, depend on the mesh. The four-phonon rates are sampled at random, so the lifetime and share of a mode that is scattered mostly that way can be far off.", "It would be 17% higher without four-phonon scattering, the same with one isotope of each element, and the same by relaxation times, which treat every collision as resisting the flow. Tunnelling between modes gives 68% of it, or 1.0 W/(m K), which is left out of the shares of the heat above. Our own correction for the longest sound waves, which phono3py's mesh samples poorly, gives 7% of the conductivity. In grains of 100 nm, whose walls scatter every phonon, it is 1.42 W/(m K), or 96% as much. That includes 1.0 W/(m K) of tunnelling, which was calculated again with the walls' scattering added to the modes' widths. Of the heat in those grains, tunnelling aside, half is carried below 46 cm⁻¹ and nine tenths below 248, and the lowest three branches carry 51%. With tunnelling, the conductivity within such a grain is 1.35 W/(m K) along a, 1.62 along b and 1.33 along c. Tunnelling isn't calculated again for the mean values without four-phonon scattering and with one isotope of each element, but is held at 1.0 W/(m K).", "By the fitted force constants, the lowest optical mode at Γ is 48 cm⁻¹, with 95% of its kinetic energy on Cs; and the lowest mode of the waves that double the cell, at the zone-boundary point q = (1, 0, 0), is 42 cm⁻¹, with 62% of its kinetic energy on Cs and 19% on O. A mode can be low because its atoms are heavy, so these shares needn't show which atom is held most loosely.", "At 600 K its phonons are strongly damped. Heat then also shifts their frequencies, which is left out, and can change the value by a third or more. The widths and the four-phonon share may be too high, and the conductivity too low, since the crystal has stiff bonds, with phonons up to 3581 cm⁻¹, and where such bonds swing, as in a molecular ion, this method can overstate four-phonon scattering. Hydrogen's zero-point motion is large, and its effect on the force constants is left out. In our test, r²SCAN gave LiH 1.5 times its measured conductivity, and NaH 3 times a pressed pellet's.", "A separate calculation of its harmonic spectrum, by frozen waves, found no imaginary mode at its own wavevectors.", "The remaining notes are on the crystal's structure and ground state.", "The magnetic order is undecided, since the lowest states are too close to rank with confidence.", "The gap depends on the order: in r²SCAN+U and on the same k-points, another state, with opposed spins and no net moment, has a gap that is 0.06 eV wider."]}, "run_times": {"this_property": ["Drawing of randomly displaced supercells: 12 s on 4 vCPUs (AMD EPYC).", "r²SCAN+U single point, 74 runs (spin-polarised): from 21 s (150 atoms, 2 k-points) to 4.1 min (250 atoms, 4 k-points) on 16 vCPUs, summing to 88 min.", "PBEsol+U single point, 2 runs (50 atoms, spin-polarised): 14 s (18 k-points) and 42 s (72 k-points) on 16 vCPUs (Intel Xeon).", "PBEsol+U relaxation (50 atoms, 18 k-points, spin-polarised, 7 steps): 42 s on 16 vCPUs (Intel Xeon).", "PBEsol+U single point with band energies, 2 runs (50 atoms, 72 k-points, spin-polarised): 37 s (bands at 15 k-points) and 1.8 min (bands at 69 k-points) on 16 vCPUs (Intel Xeon).", "PBEsol+U DFPT permittivity and Born charges with their ground state (50 atoms, 18 k-points, further k-points of its own for the field's response, spin-polarised): 3.1 min on 16 vCPUs (Intel Xeon).", "phono3py and FourPhonon, phonon Boltzmann transport with three-phonon scattering and randomly sampled four-phonon processes, after a fit of force constants to given forces (50 atoms, 90 three-phonon q-points): 32 min on 16 vCPUs (AMD EPYC).", "Together these used 34 vCPU-hours."]}}